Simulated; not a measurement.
{"formula": "La3Ni2Pd2Si4", "space_group": "Immm", "property": "optical response and colour of a metal", "method": {"name": "r²SCAN", "program": "dft", "known_error": "In our tests on 21 metals, its reflectance near 633 nm missed the measured one by 4 percentage points in the median, but by 19 to 28 in copper, TiN and AuAl₂, and in an earlier test by 38 in VN."}, "notes": ["The spectrum is that of independent particles, without local fields or spin–orbit coupling. The free electrons' damping isn't calculated, but taken as 0.1 eV. The transitions between bands are smeared by 0.1 eV, and their lifetimes, which would smooth peaks and dips, are left out.", "A reflectance is a flat surface's at normal incidence, and the colour is that of its mirror reflection in daylight. They and ε are means over polarisations. The film is free-standing and has that mean ε, and the sunlight is AM1.5G. The sphere is far smaller than the wavelength, and a value for a range is a mean over photon energy.", "r²SCAN misplaces the f levels of La, so the transitions from or to them are unreliable.", "The lowest plasmon is taken as the first energy at which ε₁ rises through zero with an ε₂ under 2, or under 5 if that zero is sharp. The strongest peak of energy loss can lie far higher. Over 8 eV ε₁ often grazes zero, so the plasmon can be many eV wide, and another zero could have counted. Its energy hasn't been tested against measurement."], "structure": {"cell": {"a": 4.154, "b": 4.313, "c": 23.931}, "sites": [["La", "2a", 0, 0, 0], ["La", "4j", 0.5, 0, 0.145], ["Ni", "4j", 0.5, 0, 0.4026], ["Pd", "4i", 0, 0, 0.2481], ["Si", "4i", 0, 0, 0.4487], ["Si", "4j", 0.5, 0, 0.306]], "relaxed_in": "r²SCAN", "starting_structure": "a calculated one from the Open Quantum Materials Database"}, "values": {"unscreened_plasma_energy_of_free_electrons_eV": 3.47, "least_unscreened_plasma_energy_over_polarisations_eV": 3.12, "polarisation_of_plasmon_and_onset": "along a", "lowest_plasmon_eV": 14.36, "interband_onset_eV": null, "reflectance_percent": {"450 nm": 40, "550 nm": 41, "633 nm": 46, "650 nm": 48}, "permittivity_at_633_nm": {"ε1": -1.2, "ε2": 11}, "interband_ε2": {"0.5 eV": 75, "0.75 eV": 36, "1 eV": 28, "1.25 eV": 21, "1.5 eV": 16, "2 eV": 10, "3 eV": 11, "5 eV": 8.1}, "plasmonic_quality_−ε1/ε2_at_633_nm": 0.11, "colour_CIELAB": {"L*": 71, "a*": 2, "b*": 2, "C*": 3}, "sunlight_absorbed_by_an_opaque_piece_percent": 46, "daylight_through_a_10_nm_film_percent": 39, "width_of_hyperbolic_range_eV": 0.0, "absorption_of_a_small_sphere_in_water_um2_per_um3": {"400 to 700 nm": 20, "700 to 1350 nm": 7.7}, "mean_interband_ε2_from_800_to_2500_nm": 31}, "ground_state": {"method": "r²SCAN", "program": "dft", "energy_above_hull_meV_per_atom": 48, "magnetic_order": "none"}, "notes_on_the_results": {"notes": ["The free electrons' plasma energy is 3.47 eV (3.7 along a, 3.6 along b and 3.1 along c). The plasmon is given for light polarised along a, where the crystal conducts best. That polarisation's ε₁ first rises through zero at 1.95 eV, but with an ε₂ of 10 that is too damped to count as a plasmon. The lowest zero that is sharp, or has little loss, is the plasmon at 14.36 eV.", "Up to 8 eV, the mean ε₂ of the transitions between bands has a local peak of 9.1 at 4.7 eV. For light polarised along a, the ε₂ of the transitions between bands is already over 1 at 0.3 eV, the lowest energy that is looked at, so no onset is given. A clear window, in which it stays under 1 just above the plasmon, is looked for only where the plasmon lies under 5 eV.", "At 633 nm, by axis, ε is 0.15 + 10i along a, 0.81 + 11i along b and −4.4 + 11i along c. Depending on the polarisation, it reflects 43% along a, 42% along b and 54% along c, a contrast of 12 points.", "The absorption of a small sphere of it in water has no strong, clear peak between 0.5 and 5 eV, but rises to 52 μm² per μm³ by 5 eV. The sphere's plasmon needs ε₁ near −3.5 and a small ε₂.", "From 1.63 eV to 2.70 eV, ε₁ is negative for one polarisation and positive for another, and that is the widest of several such stretches. But to count as hyperbolic it has to be larger in size than ε₂ in both, and no such range is 0.05 eV wide. Within that stretch it comes nearest at 2.09 eV, where ε is 1.3 + 11i along a, 2.2 + 9.8i along b and −2.4 + 10i along c."]}, "run_times": {"this_property": ["r²SCAN single point with independent-particle optics (11 atoms, 288 k-points, 182 bands, k·p interpolation between the k-points): 3.3 min on 4 vCPUs (AMD EPYC)."]}}